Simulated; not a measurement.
{"subject": "Diffusion of one Co adatom on Cu(111) with Cr in a quarter of its top layer", "series": ["Adatoms on Cu(111) with Cr in a quarter of its top layer, in which the adatom changes", "Co adatoms on Cu(111), with a solute in a quarter of its top layer, in which the solute changes"], "substrate": "The cell has Cr₄Cu₆₀ and one adatom, in 10.08 × 10.08 Å at 60°, and is 21.7 Å high. It was cut from the fcc crystal (a = 3.564 Å in PBEsol), with close-packed rows along x, and its lowest 32 atoms are held. The added element's arrangement is a chosen model, p(2×2), and wasn't compared with others, such as mixed, clustered or misfitted ones. In PBEsol the slab's moments of over 0.3 μB are all parallel. The clean slab was relaxed in each semilocal method, also from one random shake, which found nothing lower by over 0.02 eV. No other reconstruction was tried, whatever the real face does.", "method": {"PBEsol": "Plane-wave PAW in the DFT code, with a cutoff of 420 eV (the middle of a smooth one), 3 × 3 k-points centred on Γ, Gaussian smearing of 0.15 eV extrapolated to zero, and a dipole correction. Spin is collinear, with a free moment. Each site and saddle is converged to 0.03 eV/Å on DFT's own forces, and each saddle's DFT curvature along its path is negative or nearly zero, unless a doubt says otherwise. Forces had an SCF tolerance of 1e-6 eV an atom, which is looser than the default. Each energy had the default, and the program's search for lower electronic states. In a magnetic slab that search keeps the order of the slab's moments.", "r²SCAN+rVV10": "Converged in the same way at its own lattice constant (-0.1%), with a cutoff of 510 eV. PBEsol's points didn't give its barriers, so it had a search of its own, from those paths.", "RPBE": "Converged in the same way at its own lattice constant (+3.1%), with a cutoff of 420 eV. PBEsol's points didn't give its barriers, so it had a search of its own, from those paths.", "search": "The learned potential PET-OMat-S v1.0.0, corrected to this case's 28 PBEsol points, proposed the structures. From 10 unlike places it found 4 sites and traced 7 paths between sites, and 6 exchanges with one surface atom, of which DFT followed the lowest if it came within about 0.6 eV of the hops. Every energy here is DFT's, but which sites a saddle joins, and the stability of each point in other directions, rest on that corrected potential. An exchange that DFT didn't follow can still end far below the adatom's lowest site.", "left_out": "The energies have no zero-point or thermal part, and no spin–orbit coupling. The cell is neutral, and the surface has no defects but those named."}, "known_errors": ["No measurement on a strained, capped, alloyed or partly covered metal was compared. Against 87 measured barriers on flat faces, mostly of metals, r²SCAN+rVV10's median error is 26% (0.08 eV), more often too high than too low, which misses our mark of 20%. Between cases that share an adatom or a substrate and differ by over 0.1 eV, it has the right order in 169 of 186 pairs, with a mean error of 47% of the mean difference. The measurements have errors too, and those of different laboratories sometimes differ severalfold. On the 67 that all three have, the median errors are 25% in r²SCAN+rVV10, 26% in PBEsol and 19% in RPBE.", "Against 26 measured adsorption energies of metal atoms, nearly all on metals, r²SCAN+rVV10's median error is 26% (0.53 eV; always guessing the measured median gives 15%), and it binds too strongly in 21. That misses our mark of 10%.", "A harder search from other starts, begun on another potential, was made for 24 random cases of this sort. It changed none of 31 barriers by over 0.03 eV, and 2 more had a value in only one of the searches. Rearranged structures are only met by chance, and it met one over 0.1 eV below the usual search's lowest in 1 of those cases. In one its lowest site was 1.6 eV (20%) higher.", "In 15 random cases on flat metals, two more layers with a finer k-mesh and more vacuum changed barriers by a mean of 0.01 eV (2% of their mean size) and at most 0.03 eV, and adsorption energies by a mean of 0.04 eV (1% or less of their mean size) and at most 0.14 eV. In 1 case the larger cell gave no barrier. In one more the two cells' lowest sites were unlike structures, 2.8 eV apart.", "In 11 random cases on flat metals, a wider cell changed barriers by a mean of 0.01 eV (3% of their mean size) and at most 0.07 eV, and adsorption energies by a mean of 0.04 eV (1% of their mean size) and at most 0.11 eV. In one more the two cells' lowest sites were unlike structures, 1.1 eV apart."], "meanings": "An adsorption energy is from the clean slab and the free atom, and is negative where the atom binds. A barrier for hopping is the highest saddle on the lowest route that was found from the adatom's lowest site to a copy of it, less that site's energy. A structure counts as rearranged, and not as a site, if an atom of the slab has left its place, or if the adatom lies over 2 Å below where it would touch the slab from above (by covalent radii). In an exchange the adatom takes a surface atom's place, and that atom becomes the adatom. Its barrier also counts from the lowest site.", "doubts": ["Some of these results are doubtful; see the notes after them."], "energies_eV": {"barrier for hopping, in the easiest direction": {"PBEsol": 0.211, "r²SCAN+rVV10": 0.417, "RPBE": 0.164}, "barrier for exchange with a surface atom": {"r²SCAN+rVV10": 0.825}, "adsorption energy": {"PBEsol": -3.726, "r²SCAN+rVV10": -3.346, "RPBE": -2.555}}, "agreement_between_methods": ["The barrier for hopping spans 0.253 eV among these 3 methods, or 96% of their mean size.", "The adsorption energy spans 1.171 eV among these 3 methods, or 36% of their mean size.", "They agree on the sign of each energy that more than one of them gives."], "rates_per_second": {"about": "At 25, 100, 250 and 400 °C, for crossing one copy of that saddle from the site that its barrier counts from, by transition-state theory with no tunnelling or recrossing. Every method takes PBEsol's prefactors, which treat the adatom alone, on a held slab, as a quantum harmonic oscillator. The prefactors haven't been checked against measurements, and an error of 0.1 eV in a barrier changes a rate 49-fold at 25 °C and 5.6-fold at 400 °C.", "hopping, in the easiest direction": {"prefactor": "1.3e12, 1.3e12, 1.3e12, 1.2e12 (from vibrations of 1.0, 4.2 and 7.5 THz at the site, and 4.2 and 6.3 THz across the saddle)", "note": "The barrier is under 3 kT from 400 °C in RPBE. The motion is then no longer by separate hops, and the rate is only a scale.", "PBEsol": "3.4e8, 1.8e9, 1.2e10, 3.3e10", "r²SCAN+rVV10": "1.1e5, 2.9e6, 1.2e8, 9.4e8", "RPBE": "2.1e9, 7.7e9, 3.3e10, 7.4e10", "fastest_over_slowest": "1.9e4, 2.6e3, 2.7e2, 78"}, "exchange with a surface atom": {"prefactor": "1.3e12, 1.3e12, 1.3e12, 1.2e12 (assumed to be that for hopping in the easiest direction, so these rates may be tenfold off or more)", "r²SCAN+rVV10": "1.4e-2, 9.1e0, 1.4e4, 8.3e5"}}, "routes_in_PBEsol": {"barrier for hopping, in the easiest direction": "Routes of this height span the whole plane. On the corrected potential one of them has 4 moves, of 0.5, 0.5, 2.1 and 2.2 Å, and advances by (2.5, -4.4) Å."}, "sites_and_saddles_in_PBEsol": {"lowest site": {"place": "0.4 Å from a bridge", "nearest_neighbours_A": "1 Cr at 1.93", "height_over_the_clean_slab's_outermost_atom_A": 1.43, "most_displaced_atom_of_the_slab": "Cr, by 0.25 Å", "adatom's_Bader_charge_e": -0.07, "adatom's_Hirshfeld_moment_muB_along_the_top_layer's": 0.37, "change_in_the_work_function_eV": -0.25, "atoms_around_the_adatom_A": "Co 0.00 0.00 0.00; Cr -0.46 0.83 -1.68; Cu 0.87 -1.43 -1.62; Cu -1.64 -1.37 -1.48; Cu 2.04 0.75 -1.47; Cu -2.93 0.78 -1.56; Cu 0.82 2.96 -1.56; Cu 0.84 0.06 -3.66; Cu -1.68 2.97 -1.58; Cu -0.42 -3.59 -1.58; Cu 3.37 -1.41 -1.58; Cu -1.70 0.04 -3.65"}, "saddle of the hop": {"energy_over_the_lowest_site_eV": 0.211, "place": "0.2 Å from a bridge", "nearest_neighbours_A": "2 Cu at 2.27, 1 Cu at 2.50, 1 Cr at 2.69", "height_over_the_clean_slab's_outermost_atom_A": 1.54, "most_displaced_atom_of_the_slab": "Cr, by 0.18 Å", "adatom's_Bader_charge_e": 0.04, "adatom's_Hirshfeld_moment_muB_along_the_top_layer's": -1.78, "change_in_the_work_function_eV": -0.36, "adatom's_rough_share_of_the_motion_along_the_path": 0.89, "atoms_around_the_adatom_A": "Co 0.00 0.00 0.00; Cu -1.38 0.24 -1.79; Cu 1.38 0.24 -1.79; Cu 0.00 -1.90 -1.63; Cr 0.00 2.30 -1.40; Cr -2.53 -1.96 -1.51; Cr 2.53 -1.96 -1.50; Cu 0.00 -0.49 -3.75; Cu -2.53 2.43 -1.69; Cu 2.53 2.43 -1.69; Cu -3.82 0.22 -1.70; Cu 3.82 0.22 -1.70"}, "other site 1": {"energy_over_the_lowest_site_eV": 0.005, "place": "0.5 Å from an hcp hollow (above an atom of the second layer)", "nearest_neighbours_A": "1 Cr at 1.94", "height_over_the_clean_slab's_outermost_atom_A": 1.45, "most_displaced_atom_of_the_slab": "Cr, by 0.23 Å", "adatom's_Bader_charge_e": -0.07, "adatom's_Hirshfeld_moment_muB_along_the_top_layer's": 0.54, "change_in_the_work_function_eV": -0.25, "atoms_around_the_adatom_A": "Co 0.00 0.00 0.00; Cr 0.01 -0.98 -1.67; Cu -1.25 1.27 -1.57; Cu 1.26 1.27 -1.57; Cu -2.48 -0.91 -1.53; Cu 2.49 -0.91 -1.54; Cu -1.25 -3.10 -1.59; Cu 1.27 -3.10 -1.59; Cu 0.01 0.54 -3.67; Cu 0.01 3.46 -1.59"}}, "in_the_other_searches": {"r²SCAN+rVV10": {"lowest site": {"place": "an fcc hollow (above no atom of the second layer)", "nearest_neighbours_A": "2 Cu at 2.37, 1 Cu at 2.39", "size_of_the_adatom's_moment_muB": 2.24}, "saddle of the easiest hop": {"place": "0.3 Å from a bridge", "nearest_neighbours_A": "1 Cu at 2.27, 1 Cr at 2.42", "size_of_the_adatom's_moment_muB": 1.9}}, "RPBE": {"lowest site": {"place": "an hcp hollow (above an atom of the second layer)", "nearest_neighbours_A": "3 Cu at 2.41", "size_of_the_adatom's_moment_muB": 1.92}, "saddle of the easiest hop": {"place": "a bridge", "nearest_neighbours_A": "1 Cr at 2.29, 1 Cu at 2.35", "size_of_the_adatom's_moment_muB": 1.78}}}, "clean_surface": {"work_function_eV": {"PBEsol": 4.72, "r²SCAN+rVV10": 4.65, "RPBE": 4.41}, "top_layer's_d_band_centre_from_the_Fermi_level_eV": {"PBEsol": {"Cr": 0.4, "Cu": -2.69}}, "largest_Hirshfeld_moment_of_an_atom_muB": {"PBEsol": 3.6, "r²SCAN+rVV10": 3.91, "RPBE": 3.83}}, "free_atom": {"moment_muB": {"PBEsol": 3.0, "r²SCAN+rVV10": 3.0, "RPBE": 3.0}}, "notes_on_the_results": {"doubts": ["For the lowest site and other site 1, the program warned in PBEsol that it couldn't confirm the electronic state as the lowest.", "The methods give the adatom unlike spins at its lowest site, with 0.4 μB in PBEsol, 2.2 μB in r²SCAN+rVV10 and 1.9 μB in RPBE."]}, "run_times": ["r²SCAN+rVV10 relaxation of a bulk metal in the DFT code (1 atoms): 8 s on 8 vCPUs (AMD EPYC).", "r²SCAN+rVV10 relaxation of a clean slab (64 atoms): 335 s on 16 vCPUs (AMD EPYC).", "PBEsol relaxation of a bulk metal in the DFT code (1 atoms): 7 s on 8 vCPUs (AMD EPYC).", "PBEsol relaxation of a clean slab, 2 runs (64 atoms): 41 to 304 s each on 16 vCPUs (Intel Xeon).", "search for sites and paths on the learned potential PET-OMat-S v1.0.0 (65 atoms): 194 s on 8 vCPUs (AMD EPYC).", "PBEsol single points that steer the search in the DFT code, 9 runs (65 atoms): 19 to 32 s each on one H100.", "search for sites and paths on the learned potential PET-OMat-S v1.0.0, corrected to the DFT points so far, 10 runs (65 atoms): 112 to 385 s each on 8 vCPUs (AMD EPYC, Intel Xeon).", "PBEsol points that settle a minimum, and its search for lower states, in the DFT code, 5 runs (65 atoms): 39 to 68 s each on one H100.", "PBEsol points that settle a saddle, and its search for lower states, in the DFT code (65 atoms): 63 s on one H100.", "PBEsol single point of a clean slab, with the search for lower states, in the DFT code (64 atoms): 142 s on 16 vCPUs (AMD EPYC).", "PBEsol states of a free atom in the DFT code (1 atoms): 26 s on 8 vCPUs (AMD EPYC).", "PBEsol single points for the adatom's vibrations in the DFT code, 2 runs (65 atoms): 39 to 50 s each on one H100.", "r²SCAN+rVV10 single point of a clean slab, with the search for lower states, in the DFT code (64 atoms): 388 s on 16 vCPUs (Intel Xeon).", "r²SCAN+rVV10 states of a free atom in the DFT code (1 atoms): 152 s on 8 vCPUs (AMD EPYC).", "r²SCAN+rVV10 points that settle a saddle, and its search for lower states, in the DFT code, 3 runs (65 atoms): 76 to 351 s each on one H100.", "r²SCAN+rVV10 points that settle a minimum, and its search for lower states, in the DFT code, 3 runs (65 atoms): 57 to 199 s each on one H100.", "r²SCAN+rVV10 single points that steer the search in the DFT code, 6 runs (65 atoms): 22 to 61 s each on one H100.", "RPBE relaxation of a bulk metal in the DFT code (1 atoms): 6 s on 8 vCPUs (AMD EPYC).", "RPBE relaxation of a clean slab, 2 runs (64 atoms): 44 to 159 s each on 16 vCPUs (AMD EPYC).", "RPBE single point of a clean slab, with the search for lower states, in the DFT code (64 atoms): 139 s on 16 vCPUs (AMD EPYC).", "RPBE states of a free atom in the DFT code (1 atoms): 30 s on 8 vCPUs (AMD EPYC).", "RPBE points that settle a saddle, and its search for lower states, in the DFT code, 2 runs (65 atoms): 57 to 61 s each on one H100.", "RPBE points that settle a minimum, and its search for lower states, in the DFT code, 2 runs (65 atoms): 94 to 118 s each on one H100.", "RPBE single points that steer the search in the DFT code, 2 runs (65 atoms): 29 to 31 s each on one H100."]}